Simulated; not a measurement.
{"formula": "Fe3Co4Pt", "space_group": "P4/mmm", "property": "relaxed structure and formation energy", "method": {"name": "r²SCAN", "program": "dft", "known_error": "On magnetic metals in our tests, it missed measured formation enthalpies by 0.08 eV per atom and volumes by 2% on average. Its competing phases and elements may have used any of our builds. Put on one zero, their energies agreed within 0.13 meV per atom in nine of ten, but about one magnetic run in fifty ended in another state."}, "notes": ["A learned potential took the relaxation's first steps, and DFT finished it. No distortion of lower symmetry was looked for, except any that an order of spins or orbitals brings, so the crystal may be unstable against one.", "The values with spin–orbit coupling rest on a further run, with no atom moved and the spins started along c. All the others leave it out.", "The hull is built from a list of measured and predicted phases of these elements, in the same method. Most of those were relaxed by a learned potential and then loosely by DFT, which in a few left the potential's cell as it was.", "In our tests the cohesive energies of 22 transition metals missed by 0.4 eV per atom on average, and a compound carries its elements' errors in proportion.", "The states at the Fermi level are averaged over about 0.1 eV.", "A label such as Fe1 counts that element's sites, in the structure's order.", "The formation energy is relative to ferromagnetic bcc Fe, ferromagnetic fcc Co (lower in r²SCAN than its usual form) and fcc Pt.", "Our list of phases has no other structure of this formula, so none was compared.", "r²SCAN puts the magnetic metals Cr, Fe and Co too low in energy beside many of their compounds, so one that has been made can seem unstable, most of all where that element is among its competing phases. In our tests, the formation energies of CoSb, Co₂P, Zr₂Co, HfCo₂, FeGe, FeSi and Cr₃Si lay about 0.1 to 0.2 eV per atom above measured ones, but those of Pt's alloys with Cr or Fe (CrPt₃, FePt, FePt₃ and Fe₃Pt) lay about as far below.", "r²SCAN can give a metal moments that are too large, or that the real one lacks, and can choose the wrong order."], "structure": {"cell": {"a": 3.983, "c": 5.992}, "sites": [["Fe", "1a", 0, 0, 0], ["Fe", "1b", 0, 0, 0.5], ["Fe", "1c", 0.5, 0.5, 0], ["Co", "4i", 0, 0.5, 0.2328], ["Pt", "1d", 0.5, 0.5, 0.5]], "relaxed_in": "r²SCAN", "before_relaxation": {"source": "a calculated one from the Alexandria database", "space_group": "P4/mmm", "cell": {"a": 3.966, "c": 6.117}, "sites": [["Fe", "1a", 0, 0, 0], ["Fe", "1b", 0, 0, 0.5], ["Fe", "1c", 0.5, 0.5, 0], ["Co", "4i", 0, 0.5, 0.2287], ["Pt", "1d", 0.5, 0.5, 0.5]]}}, "values": {"formation_energy_eV_per_atom": -0.164, "energy_above_hull_meV_per_atom": 50, "cohesive_energy_eV_per_atom": 4.99, "band_gap_eV": 0.0, "states_at_fermi_level_per_eV_per_atom": 0.54, "unenhanced_sommerfeld_coefficient_mJ_per_K2_per_mol_of_atoms": 1.27, "density_g_per_cm3": 10.45, "volume_Å3_per_atom": 11.88, "magnetic_order": "ferromagnetic", "kind_of_order_is_decided_in_this_method": true, "net_moment_μB_per_formula_unit": 16.42, "formation_energy_with_spin_orbit_eV_per_atom": -0.163, "band_gap_with_spin_orbit_eV": 0.0, "states_at_fermi_level_with_spin_orbit_per_eV_per_atom": 0.54, "dimensions_of_bonding": 3, "is_polar": false, "nearest_neighbours_Å": {"Fe–Co": 2.43, "Co–Pt": 2.56}, "neighbours": {"Fe1": "8 Co at 2.43 Å and 4 Fe at 2.82 Å", "Fe2": "8 Co at 2.56 Å and 4 Pt at 2.82 Å", "Fe3": "8 Co at 2.43 Å and 4 Fe at 2.82 Å", "Co": "6 Fe (4 at 2.43 and 2 at 2.56 Å), 2 Pt at 2.56 Å and 5 Co (1 at 2.79 and 4 at 2.82 Å)", "Pt": "8 Co at 2.56 Å and 4 Fe at 2.82 Å"}, "shortest_distances_of_other_pairs_Å": {"Pt–Pt": 3.98}, "lowest_mixture_of_other_formulas": [{"formula": "FeCo", "space_group": "Pm-3m", "share_of_atoms": 0.667, "formation_energy_eV_per_atom": -0.219, "structure_is_from": "the Materials Project"}, {"formula": "Co3Pt", "space_group": "P6_3/mmc", "share_of_atoms": 0.167, "formation_energy_eV_per_atom": -0.117, "structure_is_from": "the Materials Project"}, {"formula": "FeCoPt2", "space_group": "P4/mmm", "share_of_atoms": 0.167, "formation_energy_eV_per_atom": -0.293, "structure_is_from": "OQMD"}], "energy_above_that_mixture_meV_per_atom": 50}, "run_times": {"relaxation_and_ground_state": ["The learned potential PET-OMat, first guess at the structure, which DFT may not use (8 atoms): 9 s on 4 vCPUs (AMD EPYC).", "r²SCAN single point, 15 runs: from 9 s (8 atoms, 490 k-points, light settings) to 53 s (8 atoms, 490 k-points, spin-polarised, light settings) on 4 vCPUs (AMD EPYC), summing to 5.9 min.", "r²SCAN single point, 8 runs (16 atoms, spin-polarised): from 16 s (250 k-points, light settings) to 35 s (245 k-points, light settings) on 16 vCPUs (AMD EPYC), summing to 3.0 min.", "r²SCAN relaxation, 4 runs (spin-polarised): from 13 s (8 atoms, 392 k-points, 5 steps) to 34 s (16 atoms, 200 k-points, 7 steps) on 16 vCPUs (AMD EPYC), summing to 97 s.", "r²SCAN single point (8 atoms, 490 k-points, spin-polarised, light settings): 4.2 min on 4 vCPUs (AMD EPYC).", "r²SCAN single point with band energies (8 atoms, 972 k-points, bands at 233 k-points, spin-polarised): 20 s on 16 vCPUs (AMD EPYC).", "r²SCAN single point with density of states (8 atoms, 216 k-points, 1,728-point k-mesh for the density of states, spin-polarised): 13 s on 16 vCPUs (AMD EPYC).", "r²SCAN+SOC single point with density of states (8 atoms, 216 k-points, 1,728-point k-mesh for the density of states): 27 s on 16 vCPUs (AMD EPYC).", "Together these used 2.2 vCPU-hours."]}}